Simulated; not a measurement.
{"formula": "La2NH3", "space_group": "C2/m", "property": "electric field gradients and quadrupole couplings", "method": {"name": "r²SCAN", "program": "dft", "known_error": "In our tests on 74 crystals, 83 quadrupole couplings of various elements lay typically 10% from the measured ones, and within 25% four times in five, though small ones can be far off."}, "notes": ["The gradients are for atoms at rest. Vzz is the tensor's principal value of largest size. A coupling is the size of eQVzz/h, for the isotope's tabulated quadrupole moment Q (Stone, IAEA, INDC(NDS)-0833, 2021). A site's number counts its element's sites in the structure's order.", "Our tests had no ²H, and no ¹⁴N in a molecule. Where water or a CH₃, NH₃ or NH₄ group turns, a measured coupling is an average, and can be far smaller.", "The remaining notes are on the crystal's structure and ground state.", "The gap in r²SCAN is typically 20 to 30% too narrow, by our tests."], "caution": "Some of these results are doubtful; see the notes after them.", "structure": {"cell": {"a": 13.685, "b": 4.052, "c": 7.13, "beta": 99.89}, "sites": [["La", "4i", 0.1095, 0, 0.3878], ["La", "4i", 0.3775, 0, 0.1405], ["N", "4i", 0.0665, 0, 0.6967], ["H", "4i", 0.1954, 0, 0.0868], ["H", "4i", 0.3128, 0, 0.4558], ["H", "4i", 0.4343, 0, 0.8212]], "relaxed_in": "r²SCAN", "starting_structure": "a guess, made by putting other elements into another crystal's structure, and relaxing or resizing it with learned potentials"}, "values": {"sites": {"La1": {"Vzz_1e21_V_per_m2": 9.31, "asymmetry": 0.48, "isotope": "139La", "quadrupole_coupling_size_MHz": 46.4, "highest_NQR_line_MHz": 9.69}, "La2": {"Vzz_1e21_V_per_m2": -12.6, "asymmetry": 0.69, "isotope": "139La", "quadrupole_coupling_size_MHz": 62.7, "highest_NQR_line_MHz": 12.8}, "N": {"Vzz_1e21_V_per_m2": -0.82, "asymmetry": 0.46, "Vzz_axis": "at 46° to its shortest bond (to La)", "isotope": "14N", "quadrupole_coupling_size_MHz": 0.404, "highest_NQR_line_MHz": 0.35}, "H1": {"Vzz_1e21_V_per_m2": 0.121, "asymmetry": 0.4, "isotope": "2H", "quadrupole_coupling_size_MHz": 0.0083, "highest_NQR_line_MHz": 0.0071}, "H2": {"Vzz_1e21_V_per_m2": 0.082, "asymmetry": 0.87, "isotope": "2H", "quadrupole_coupling_size_MHz": 0.0057, "highest_NQR_line_MHz": 0.0055}, "H3": {"Vzz_1e21_V_per_m2": 0.063, "asymmetry": 0.56, "isotope": "2H", "quadrupole_coupling_size_MHz": 0.0043, "highest_NQR_line_MHz": 0.0038}}}, "ground_state": {"method": "r²SCAN", "program": "dft", "energy_above_hull_meV_per_atom": 0, "magnetic_order": "none"}, "notes_on_the_results": {"notes": ["By Löwdin's projections, N's p orbital along the axis of Vzz holds 1.38 electrons, and the two across it 1.35 each on average. These counts move charge from anions to cations, so they compare only between sites with like neighbours, and to about 0.03 electron. In our tests an imbalance of under 0.2 electron followed the gradient poorly.", "Where the asymmetry is near 1, Vzz's sign and axis say little.", "The remaining notes are on the crystal's structure and ground state.", "Learned potentials relaxed some other structures of this formula and put them higher, and DFT didn't calculate them, so one may still be lower."]}, "run_times": {"this_property": ["r²SCAN single point with electric field gradients (12 atoms, 225 k-points): 13 s on 4 vCPUs (Intel Xeon).", "r²SCAN single point (12 atoms, 225 k-points): 20 s on 4 vCPUs (Intel Xeon).", "Together these used 2.2 vCPU-minutes."]}}